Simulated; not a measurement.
{"formula": "C9H9NO4", "space_group": "P-1", "property": "refractive index and optical absorption", "method": {"name": "r²SCAN+rVV10 by independent particles, moved to HSE06's gap, without excitons, local fields, phonons or spin–orbit coupling", "program": "dft", "known_error": "In our tests on three crystals of molecules or rare-gas atoms the refractive index was 6 to 9% too high, partly because their relaxed cells are denser than the measured ones."}, "notes": ["Local fields, which are strong in a molecule or a molecular ion, would lower the index most along its bonds, and can halve the birefringence, though they hardly changed a carbonate's.", "The onsets rest on HSE06's gap, which is too narrow in such crystals, and leave out excitons, which lower a real edge and so take back much of that error, or reverse it. In our two tests, that gap lay 0.3 and 0.4 eV above the measured edge of absorption.", "Coordinates of k are in the reciprocal axes of the conventional cell.", "The remaining notes are on the crystal's structure and ground state.", "In a crystal of molecules, the gap in r²SCAN+rVV10 was typically 35 to 45% narrower than by G₀W₀ in our tests."], "structure": {"cell": {"a": 6.945, "b": 8.096, "c": 8.408, "alpha": 75.65, "beta": 76.07, "gamma": 67.55}, "sites": [["C", "2i", 0.1073, 0.3609, 0.248], ["C", "2i", 0.183, 0.179, 0.3562], ["C", "2i", 0.1929, 0.1709, 0.5216], ["C", "2i", 0.2277, 0.0288, 0.1146], ["C", "2i", 0.2457, 0.0193, 0.291], ["C", "2i", 0.2558, 0.0065, 0.6288], ["C", "2i", 0.2836, 0.4193, 0.1372], ["C", "2i", 0.3085, 0.8571, 0.4031], ["C", "2i", 0.3101, 0.8468, 0.5701], ["H", "2i", 0.0025, 0.3652, 0.1671], ["H", "2i", 0.0144, 0.4653, 0.3238], ["H", "2i", 0.064, 0.1024, 0.0953], ["H", "2i", 0.1502, 0.2966, 0.5666], ["H", "2i", 0.2663, 0.0021, 0.7563], ["H", "2i", 0.2768, 0.8957, 0.0812], ["H", "2i", 0.3235, 0.1033, 0.0277], ["H", "2i", 0.3466, 0.6175, 0.9864], ["H", "2i", 0.3624, 0.7154, 0.6483], ["O", "2i", 0.2195, 0.5873, 0.0573], ["O", "2i", 0.3054, 0.5681, 0.4266], ["O", "2i", 0.4688, 0.319, 0.1228], ["O", "2i", 0.4733, 0.3429, 0.7726], ["N", "2i", 0.3844, 0.6827, 0.3474]], "relaxed_in": "r²SCAN+rVV10", "starting_structure": "a measured one from the Crystallography Open Database"}, "values": {"refractive_index_at_long_wavelengths": 1.74, "electronic_permittivity": 3.04, "refractive_index_at_589_nm": 1.79, "refractive_index_at_589_nm_by_polarisation": {"at 5° from a": 1.62, "nearly perpendicular to the ab plane": 1.84, "at 18° from b": 1.9}, "birefringence_at_long_wavelengths": 0.232, "birefringence_at_589_nm": 0.273, "abbe_number": 20, "onset_of_direct_absorption_at_1_per_μm_eV": 3.57, "onset_above_band_gap_eV": 0.02, "onset_of_direct_absorption_at_10_per_μm_eV": 3.84, "direct_absorption_at_589_nm_per_μm": 0, "efficiency_of_an_ideal_solar_cell_0.5_μm_thick_by_direct_absorption_percent": 1.0}, "ground_state": {"method": "r²SCAN+rVV10", "program": "dft", "energy_above_hull_meV_per_atom": 322, "magnetic_order": "none"}, "notes_on_the_results": {"notes": ["Every transition is moved up by 0.91 eV, which makes the least direct gap 3.57 eV, as in HSE06. The band gap in HSE06 is 3.55 eV, and without phonons nothing is absorbed between the two.", "The transition across r²SCAN+rVV10's least direct gap, at the zone-boundary point k = (0, 0, 0.5), is weak: its Kane energy 2|p|²/m is 0.16 eV, as a mean over polarisations. The first transition at that point whose mean Kane energy is 1 eV or more lies 2.29 eV higher.", "Some polarisation reaches 1 per μm at 3.57 eV, and at 3.94 eV all of them do, a spread of 0.37 eV. The first polarisation lies at 24° from c and the last at 19° from a, 89° apart.", "Up to 11 eV, the mean ε₂, smoothed by 0.1 eV, has 5 peaks, of which the lowest in energy and the most prominent are 1.4 at 3.9 eV, 6.5 at 6.2 eV, 1.7 at 8.2 eV and 1.1 at 9.9 eV.", "The remaining notes are on the crystal's structure and ground state.", "Its volume ends 8% smaller than in the measured structure from which it began. The calculation leaves out thermal and zero-point expansion."]}, "run_times": {"this_property": ["HSE06 single point with band energies (46 atoms, 24 k-points, bands at 5 k-points): 27 s on 16 vCPUs (AMD EPYC).", "r²SCAN+rVV10 single point with independent-particle optics (46 atoms, 48 k-points, 180 bands, k·p interpolation between the k-points): 21 s on 16 vCPUs (AMD EPYC).", "r²SCAN+rVV10 single point with independent-particle optics (46 atoms, 48 k-points, 1 k-point for the optics, 63 empty bands): 16 s on 16 vCPUs (AMD EPYC).", "Together these used 17 vCPU-minutes."]}}